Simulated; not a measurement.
{"formula": "LaRu2SbN", "space_group": "Cmcm", "property": "relaxed structure and formation energy", "method": {"name": "r²SCAN", "program": "dft", "known_error": "On compounds other than oxides and halides in our tests, it missed measured formation enthalpies by 0.06 eV per atom and volumes by 1.6% on average. Its competing phases and elements may have used any of our builds. Put on one zero, their energies agreed within 0.13 meV per atom in nine of ten, but about one magnetic run in fifty ended in another state."}, "notes": ["A learned potential took the relaxation's first steps, and DFT finished it. No distortion of lower symmetry was looked for, except any that an order of spins or orbitals brings, so the crystal may be unstable against one.", "The values with spin–orbit coupling rest on a further run, with no atom moved. All the others leave it out.", "The hull is built from a list of measured and predicted phases of these elements, in the same method. Most of those were relaxed by a learned potential and then loosely by DFT, which in a few left the potential's cell as it was.", "In our tests the cohesive energies of 22 transition metals missed by 0.4 eV per atom on average, and a compound carries its elements' errors in proportion.", "The states at the Fermi level are averaged over about 0.1 eV.", "Our list of phases has no other structure of this formula, so none was compared."], "structure": {"cell": {"a": 4.088, "b": 11.828, "c": 7.456}, "sites": [["La", "4c", 0, 0.452, 0.25], ["Ru", "8f", 0, 0.1525, 0.0503], ["Sb", "4c", 0, 0.7284, 0.25], ["N", "4a", 0, 0, 0]], "relaxed_in": "r²SCAN", "before_relaxation": {"source": "a calculated one from the Alexandria database", "space_group": "Cmcm", "cell": {"a": 4.085, "b": 11.898, "c": 7.526}, "sites": [["La", "4c", 0, 0.4527, 0.25], ["Ru", "8f", 0, 0.1529, 0.0502], ["Sb", "4c", 0, 0.7291, 0.25], ["N", "4a", 0, 0, 0]]}}, "values": {"formation_energy_eV_per_atom": -0.651, "energy_above_hull_meV_per_atom": 64, "cohesive_energy_eV_per_atom": 5.42, "band_gap_eV": 0.0, "states_at_fermi_level_per_eV_per_atom": 0.34, "unenhanced_sommerfeld_coefficient_mJ_per_K2_per_mol_of_atoms": 0.8, "density_g_per_cm3": 8.78, "volume_Å3_per_atom": 18.03, "magnetic_order": "none", "formation_energy_with_spin_orbit_eV_per_atom": -0.648, "band_gap_with_spin_orbit_eV": 0.0, "states_at_fermi_level_with_spin_orbit_per_eV_per_atom": 0.34, "dimensions_of_bonding": 3, "is_polar": false, "nearest_neighbours_Å": {"Ru–N": 1.84, "Ru–Sb": 2.65, "La–N": 2.82}, "neighbours": {"La": "4 N at 2.82 Å, 3 Sb (1 at 3.27 and 2 at 3.34 Å), 10 Ru (4 at 3.27, 4 at 3.47 and 2 at 3.84 Å) and 2 La at 3.90 Å", "Ru": "1 N at 1.84 Å, 3 Sb (1 at 2.65 and 2 at 2.68 Å), 3 Ru (1 at 2.98 and 2 at 3.17 Å) and 4 La (2 at 3.27 and 2 at 3.47 Å)", "Sb": "6 Ru (2 at 2.65 and 4 at 2.68 Å) and 3 La (1 at 3.27 and 2 at 3.34 Å)", "N": "2 Ru at 1.84 Å (180° apart) and 4 La at 2.82 Å [NRu₂La₄ octahedron, uneven bonds, angles 86 to 94°]"}, "lowest_mixture_of_other_formulas": [{"formula": "La2RuN3", "space_group": "Immm", "share_of_atoms": 0.3, "formation_energy_eV_per_atom": -1.11, "structure_is_from": "OQMD"}, {"formula": "Ru", "share_of_atoms": 0.275}, {"formula": "RuSb2", "space_group": "Pnnm", "share_of_atoms": 0.225, "formation_energy_eV_per_atom": -0.286, "structure_is_from": "the Materials Project"}, {"formula": "La2SbN", "space_group": "P4/nmm", "share_of_atoms": 0.2, "formation_energy_eV_per_atom": -1.586, "structure_is_by_analogy": true}], "energy_above_that_mixture_meV_per_atom": 64}, "notes_on_the_results": {"notes": ["Through its 4 N, La shares edges with 4 La, and corners with 4 La (La–N–La 180°). That count leaves out Ru and Sb.", "The formation energy is relative to double hcp La, hcp Ru, rhombohedral Sb and N₂ molecules.", "No lower state came from starting with parallel spins."]}, "run_times": {"relaxation_and_ground_state": ["The learned potential PET-MAD, first guess at the structure, which DFT may not use (10 atoms): 13 s on 4 vCPUs (Intel Xeon).", "r²SCAN single point, 5 runs (10 atoms): from 15 s (192 k-points, light settings) to 38 s (540 k-points) on 4 vCPUs (AMD EPYC), summing to 1.9 min.", "r²SCAN relaxation (10 atoms, 240 k-points, 5 steps): 8 s on 16 vCPUs (AMD EPYC).", "r²SCAN single point with band energies (10 atoms, 240 k-points, bands at 204 k-points): 13 s on 16 vCPUs (AMD EPYC).", "r²SCAN single point with density of states (10 atoms, 108 k-points, 864-point k-mesh for the density of states): 12 s on 16 vCPUs (AMD EPYC).", "r²SCAN+SOC single point with density of states (10 atoms, 108 k-points, 864-point k-mesh for the density of states): 30 s on 16 vCPUs (AMD EPYC).", "Together these used 25 vCPU-minutes."]}}